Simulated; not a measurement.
{"material": "NiGe2", "space_group": "Cmce (64)", "method": "Plane-wave PAW DFT in our DFT code, on a perfect, fully ordered crystal, which may really be disordered, or stable only at another pressure or temperature. The main method, r²SCAN, relaxed it at 0 K within its space group, and searched its primitive cell for a lower electronic or magnetic state. Its Fermi surface is in r²SCAN, PBEsol, LAK (the meta-GGA of Lebeda, Aschebrock and Kümmel), HSE06 and r²SCAN with spin–orbit coupling, all from that structure and any moments, with no further search. Spin–orbit coupling is left out unless it's named. The interpolated bands were cut into sheets at a row of energies, for a thermal mean at 295 K, and Chambers's formula was summed over the electrons' semiclassical orbits on them, without magnetic breakdown. Except in any section on phonons, the scattering isn't calculated. Every state is assumed to have either the same mean free path λ or the same relaxation time, whose size then cancels from the weak-field Hall coefficient. In r²SCAN, PBEsol, LAK, HSE06 and r²SCAN with spin–orbit coupling the sheets are the program's coarser ones, since the run with the usual ones failed. The Hall tensors for assumed scattering in r²SCAN, PBEsol, LAK, HSE06 and r²SCAN with spin–orbit coupling, at 295 K, and any bands' parts of them, come instead from further runs, in which our own code summed the weak-field limit of Chambers's formula over the sheets' triangles, with no orbits. Those sheets were cut at the usual accuracy, though in r²SCAN, PBEsol, LAK, HSE06 and r²SCAN with spin–orbit coupling without the program's optional refinement.", "definitions": "The Hall tensor R is that of E = (R B) × J, and is negative for electrons. Its mean is a third of its trace. The Hall density is 1/|eR|, from that mean, and counts the carriers only for a single round pocket. ρλ is the resistivity times an equal path, and its mean is that of the mean conductivity. The Hall mobility is the size of the mean R over the mean resistivity, so in an anisotropic metal it mixes directions. It's left out where the anisotropy is extreme, or puts it above the mobility for every choice of axes. The ballistic conductance is per area of the named plane. x lies along a, y in the plane of a and b, and z at right angles to both.", "tests": "Our tests, as shares of a Hall tensor's largest component (or of 0.5e-10 m³/C, if that is more), for assumed scattering: in the main method, finer meshes and sheets moved about 4,000 metals' tensors at 0 K by a median 0.3%, about one in 100 by over 10%, and the worst by 56%. Our own sum over the triangles stands in for the orbits where the usual sheets failed, where ρλ differs over tenfold between directions, or where the tensors at 0 and 295 K lie very far apart. In PBEsol, VASP with BoltzTraP2 repeated 131 cells of up to 8 atoms within a median 2.5% for equal paths and 5% for equal times, though a tenth were over about 20% off, and the worst 73%. The finer settings moved the mean transverse magnetoresistance at 100 T nm by a median 0.3% of itself and up to 20%, where it's over 0.001%. HSE06's k-mesh is twice as coarse as the others', and neither it nor the phonons' meshes were tested.", "lab_check": "Our Hall coefficients missed their lab check, which was fixed beforehand for equal paths. In 15 nonmagnetic compounds at room temperature, two of them silicides and none an aluminide, the main method's differed from the measured ones by a median 59%, with one sign wrong, and 5 of 14 elements' signs were wrong too. For equal times the compounds' differed by 57%, with no sign wrong. With the phonons' own scattering they differed by 39%, with no sign wrong, in the 14 that gave a value. Most of the measurements are of films or were read off figures, and three doubtful ones were left out. Other studies of three of our worst misses, which we looked for only afterwards, differ from those used by up to tenfold and lie nearer to ours, so these figures may overstate our errors up to twofold.", "series": ["The Ge–Ni system: Hall coefficients"], "doubts": ["Some of these results are doubtful; see the notes after them."], "with_the_phonons'_scattering": "Its phonons weren't calculated, so its stability is unchecked too.", "Hall_coefficient_at_295_K_for_assumed_scattering_1e-10_m3_C": {"r²SCAN": {"equal_mean_free_paths": {"field along a": 4.12, "field along b": -1.11, "field along c": -1.61, "mean": 0.466}, "equal_relaxation_times": {"field along a": 3.6, "field along b": -0.969, "field along c": -1.57, "mean": 0.353}}, "PBEsol": {"equal_mean_free_paths": {"field along a": 3.87, "field along b": -0.838, "field along c": -1.16, "mean": 0.625}, "equal_relaxation_times": {"field along a": 3.52, "field along b": -1.1, "field along c": -1.34, "mean": 0.361}}, "LAK": {"equal_mean_free_paths": {"field along a": 4.57, "field along b": -1.66, "field along c": -2.29, "mean": 0.208}, "equal_relaxation_times": {"field along a": 3.75, "field along b": -0.85, "field along c": -1.71, "mean": 0.398}}, "HSE06": {"equal_mean_free_paths": {"field along a": 4.18, "field along b": -0.931, "field along c": -1.26, "mean": 0.662}, "equal_relaxation_times": {"field along a": 3.41, "field along b": -0.749, "field along c": -1.29, "mean": 0.457}}, "r²SCAN with spin–orbit coupling": {"equal_mean_free_paths": {"field along a": 4.14, "field along b": -1.1, "field along c": -1.63, "mean": 0.471}, "equal_relaxation_times": {"field along a": 3.62, "field along b": -0.967, "field along c": -1.58, "mean": 0.355}}}, "its_mean_for_equal_paths": {"sign": "All 5 methods with a value have it positive, though they share that assumption.", "range_across_methods_1e-10_m3_C": 0.454, "as_percent_of_their_mean_size": 93.0}, "from_that_mean": {"r²SCAN": {"sign": "as of holes", "Hall_density_1e22_per_cm3": 13.4, "Hall_density_per_atom": 1.98, "Hall_mobility_for_each_nm_of_path_cm2_V_s": 0.373}, "PBEsol": {"sign": "as of holes", "Hall_density_1e22_per_cm3": 9.98, "Hall_density_per_atom": 1.48, "Hall_mobility_for_each_nm_of_path_cm2_V_s": 0.509}, "HSE06": {"sign": "as of holes", "Hall_density_1e22_per_cm3": 9.42, "Hall_density_per_atom": 1.39, "Hall_mobility_for_each_nm_of_path_cm2_V_s": 0.535}, "r²SCAN with spin–orbit coupling": {"sign": "as of holes", "Hall_density_1e22_per_cm3": 13.2, "Hall_density_per_atom": 1.96, "Hall_mobility_for_each_nm_of_path_cm2_V_s": 0.376}}, "by_band_in_r²SCAN_for_equal_paths": {"about": "The bands near the Fermi level, upwards in energy, but for those with next to no part. Two that a screw axis sticks together on a face of the zone count as one.", "bands": [{"percent_of_the_conductivity": 47.2, "part_of_the_mean_Hall_coefficient_1e-10_m3_C": 2.96}, {"percent_of_the_conductivity": 51.7, "part_of_the_mean_Hall_coefficient_1e-10_m3_C": -2.27}, {"percent_of_the_conductivity": 1.1, "part_of_the_mean_Hall_coefficient_1e-10_m3_C": -0.218}]}, "magnetoresistance": {"about": "The rise of the resistivity in a field, in % and to no finer than 0.001, for equal paths. It depends only on the field times the path. A mean is over fields and currents along x, y and z. These values have no lab check.", "transverse_mean": {"r²SCAN": {"100 T nm": 2.3, "1000 T nm": 55.0}, "PBEsol": {"100 T nm": 2.4, "1000 T nm": 59.0}, "LAK": {"100 T nm": 2.2, "1000 T nm": 50.0}, "HSE06": {"100 T nm": 2.3, "1000 T nm": 55.0}, "r²SCAN with spin–orbit coupling": {"100 T nm": 2.5, "1000 T nm": 57.0}}, "longitudinal_mean": {"r²SCAN": {"100 T nm": 0.87, "1000 T nm": 15.0}, "PBEsol": {"100 T nm": 0.94, "1000 T nm": 17.0}, "LAK": {"100 T nm": 0.82, "1000 T nm": 14.0}, "HSE06": {"100 T nm": 0.89, "1000 T nm": 16.0}, "r²SCAN with spin–orbit coupling": {"100 T nm": 0.82, "1000 T nm": 15.0}}, "in_r²SCAN_at_100_T_nm": {"field along x": {"current along x": 1.1, "current along y": 3.3, "current along z": 2.9}, "field along y": {"current along x": 2.6, "current along y": 0.77, "current along z": 1.1}, "field along z": {"current along x": 2.8, "current along y": 1.3, "current along z": 0.75}}}, "Fermi_surface": {"r²SCAN": {"rho_lambda_1e-16_ohm_m2": {"along a": 20.7, "along b": 10.5, "along c": 10.3, "mean": 12.5}, "mean_speed_1e5_m_s": 7.13, "ballistic_conductance_1e15_S_m2": {"(001)": 0.637, "(100)": 0.395, "(010)": 0.638, "(110)": 0.618, "(101)": 0.623, "(011)": 0.673, "(111)": 0.665}}, "PBEsol": {"rho_lambda_1e-16_ohm_m2": {"along a": 21.5, "along b": 10.2, "along c": 10.0, "mean": 12.3}, "mean_speed_1e5_m_s": 6.92, "ballistic_conductance_1e15_S_m2": {"(001)": 0.657, "(100)": 0.392, "(010)": 0.654, "(110)": 0.63, "(101)": 0.637, "(011)": 0.691, "(111)": 0.68}}, "LAK": {"rho_lambda_1e-16_ohm_m2": {"along a": 19.7, "along b": 10.9, "along c": 10.9, "mean": 12.8}, "mean_speed_1e5_m_s": 7.04, "ballistic_conductance_1e15_S_m2": {"(001)": 0.61, "(100)": 0.399, "(010)": 0.614, "(110)": 0.601, "(101)": 0.604, "(011)": 0.645, "(111)": 0.642}}, "HSE06": {"rho_lambda_1e-16_ohm_m2": {"along a": 20.4, "along b": 10.4, "along c": 10.3, "mean": 12.4}, "mean_speed_1e5_m_s": 8.55, "ballistic_conductance_1e15_S_m2": {"(001)": 0.64, "(100)": 0.4, "(010)": 0.644, "(110)": 0.623, "(101)": 0.627, "(011)": 0.679, "(111)": 0.67}}, "r²SCAN with spin–orbit coupling": {"rho_lambda_1e-16_ohm_m2": {"along a": 20.8, "along b": 10.5, "along c": 10.4, "mean": 12.5}, "mean_speed_1e5_m_s": 7.09, "ballistic_conductance_1e15_S_m2": {"(001)": 0.633, "(100)": 0.393, "(010)": 0.637, "(110)": 0.616, "(101)": 0.62, "(011)": 0.67, "(111)": 0.662}}}, "at_0_K": {"Hall_coefficient_1e-10_m3_C": {"r²SCAN": {"equal_mean_free_paths": {"field along a": 4.03, "field along b": -0.805, "field along c": -1.42, "mean": 0.599}, "equal_relaxation_times": {"field along a": 3.6, "field along b": -0.902, "field along c": -1.66, "mean": 0.344}}}, "largest_change_of_a_component_with_finer_meshes_and_sheets_in_r²SCAN": {"equal_mean_free_paths": {"1e-10_m3_C": 0.005, "percent_of_the_largest_component": 0.1}, "equal_relaxation_times": {"1e-10_m3_C": 0.003, "percent_of_the_largest_component": 0.1}}}, "copper_calculated_likewise": {"Hall_coefficient_at_295_K_1e-10_m3_C": {"with_the_phonons'_scattering": {"r²SCAN": -0.399, "PBEsol": -0.389, "RPBE": -0.477}, "equal_mean_free_paths": {"r²SCAN": -0.357, "PBEsol": -0.358, "LAK": -0.35, "HSE06": -0.375}, "equal_relaxation_times": {"r²SCAN": -0.452, "PBEsol": -0.453, "LAK": -0.444, "HSE06": -0.472}}, "transverse_magnetoresistance_at_100_T_nm_percent": {"r²SCAN": 0.027, "PBEsol": 0.027, "LAK": 0.027, "HSE06": 0.028}}, "structure_in_r²SCAN": {"conventional_cell": {"lengths_A": [10.7998, 5.7386, 5.732], "angles_deg": [90.0, 90.0, 90.0]}, "primitive_vectors_A": [[5.3999, -2.8693, 0.0], [5.3999, 2.8693, 0.0], [0.0, 0.0, 5.732]], "fractional_sites": [["Ni", 0.1156, 0.1156, 0.0], ["Ni", 0.3844, 0.3844, 0.5], ["Ni", 0.8844, 0.8844, 0.0], ["Ni", 0.6156, 0.6156, 0.5], ["Ge", 0.0056, 0.4944, 0.25], ["Ge", 0.4944, 0.0056, 0.75], ["Ge", 0.9944, 0.5056, 0.75], ["Ge", 0.5056, 0.9944, 0.25], ["Ge", 0.8452, 0.1548, 0.3434], ["Ge", 0.6548, 0.3452, 0.8434], ["Ge", 0.3452, 0.6548, 0.1566], ["Ge", 0.1548, 0.8452, 0.6566]]}, "notes_on_the_results": {"doubts": ["In HSE06 the program warned of a possible lower state, with a gap or unpaired spins, though true metals can get that warning too. None was searched for.", "In r²SCAN its bands' parts of the mean Hall coefficient for equal paths nearly cancel, so unequal scattering could change even its sign."]}, "run_times": ["r²SCAN relaxation of the crystal, with a search for lower electronic states, in our DFT code (12 atoms): 259 s on 32 vCPUs (AMD EPYC 9755).", "r²SCAN Fermi sheets at 295 K, with their orbits in a magnetic field, in our DFT code, in which at least one calculation stopped for want of memory: 227 s on 16 vCPUs (AMD EPYC).", "r²SCAN Fermi sheets at 295 K, with their orbits in a magnetic field, in our DFT code (12 atoms): 85 s on 16 vCPUs (AMD EPYC).", "r²SCAN Fermi sheets at 0 K, with their orbits in a magnetic field, in our DFT code, 2 runs (12 atoms): 85 to 97 s each on 16 vCPUs (AMD EPYC).", "PBEsol Fermi sheets at 295 K, with their orbits in a magnetic field, in our DFT code, in which at least one calculation stopped for want of memory: 160 s on 16 vCPUs (AMD EPYC 9755).", "PBEsol Fermi sheets at 295 K, with their orbits in a magnetic field, in our DFT code (12 atoms): 67 s on 16 vCPUs (AMD EPYC 9755).", "LAK Fermi sheets at 295 K, with their orbits in a magnetic field, in our DFT code, in which at least one calculation stopped for want of memory: 86 s on 16 vCPUs (AMD EPYC).", "LAK Fermi sheets at 295 K, with their orbits in a magnetic field, in our DFT code (12 atoms): 84 s on 16 vCPUs (AMD EPYC 9755).", "HSE06 Fermi sheets at 295 K, with their orbits in a magnetic field, in our DFT code, in which at least one calculation stopped for want of memory: 378 s on 16 vCPUs (AMD EPYC).", "HSE06 Fermi sheets at 295 K, with their orbits in a magnetic field, in our DFT code (12 atoms): 64 s on 16 vCPUs (AMD EPYC).", "r²SCAN with spin–orbit coupling Fermi sheets at 295 K, with their orbits in a magnetic field, in our DFT code, in which at least one calculation stopped for want of memory: 1,178 s on 16 vCPUs (Intel Xeon).", "r²SCAN with spin–orbit coupling Fermi sheets at 295 K, with their orbits in a magnetic field, in our DFT code (12 atoms): 175 s on 16 vCPUs (AMD EPYC 9755).", "r²SCAN Fermi sheets at 295 K, for the sum over their triangles, in our DFT code (12 atoms): 36 s on 16 vCPUs (AMD EPYC).", "PBEsol Fermi sheets at 295 K, for the sum over their triangles, in our DFT code (12 atoms): 40 s on 16 vCPUs (Intel Xeon).", "LAK Fermi sheets at 295 K, for the sum over their triangles, in our DFT code (12 atoms): 43 s on 16 vCPUs (AMD EPYC).", "HSE06 Fermi sheets at 295 K, for the sum over their triangles, in our DFT code (12 atoms): 192 s on 16 vCPUs (Intel Xeon).", "r²SCAN with spin–orbit coupling Fermi sheets at 295 K, for the sum over their triangles, in our DFT code (12 atoms): 226 s on 16 vCPUs (Intel Xeon)."]}